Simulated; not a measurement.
{"formula": "Ta2Co2In", "space_group": "P4/mbm", "property": "relaxed structure and formation energy", "method": {"name": "r²SCAN", "program": "dft", "known_error": "On magnetic metals in our tests, it missed measured formation enthalpies by 0.08 eV per atom and volumes by 2% on average. Its competing phases and elements may have used any of our builds. Put on one zero, their energies agreed within 0.13 meV per atom in nine of ten, but about one magnetic run in fifty ended in another state."}, "notes": ["A learned potential took the relaxation's first steps, and DFT finished it. No distortion of lower symmetry was looked for, except any that an order of spins or orbitals brings, so the crystal may be unstable against one.", "The values with spin–orbit coupling rest on a further run, with no atom moved and the spins started along c. All the others leave it out.", "The hull is built from a list of measured and predicted phases of these elements, in the same method. Most of those were relaxed by a learned potential and then loosely by DFT, which in a few left the potential's cell as it was.", "In our tests the cohesive energies of 22 transition metals missed by 0.4 eV per atom on average, and a compound carries its elements' errors in proportion.", "The states at the Fermi level are averaged over about 0.1 eV.", "Our list of phases has no other structure of this formula, so none was compared.", "r²SCAN puts the magnetic metals Cr, Fe and Co too low in energy beside many of their compounds, so one that has been made can seem unstable, most of all where that element is among its competing phases. In our tests, the formation energies of CoSb, Co₂P, Zr₂Co, HfCo₂, FeGe, FeSi and Cr₃Si lay about 0.1 to 0.2 eV per atom above measured ones, but those of Pt's alloys with Cr or Fe (CrPt₃, FePt, FePt₃ and Fe₃Pt) lay about as far below.", "r²SCAN can give a metal moments that are too large, or that the real one lacks, and can choose the wrong order."], "values": {"formation_energy_eV_per_atom": -0.099, "energy_above_hull_meV_per_atom": 67, "cohesive_energy_eV_per_atom": 5.65, "band_gap_eV": 0.0, "states_at_fermi_level_per_eV_per_atom": 0.28, "unenhanced_sommerfeld_coefficient_mJ_per_K2_per_mol_of_atoms": 0.67, "density_g_per_cm3": 12.89, "volume_Å3_per_atom": 15.32, "magnetic_order": "antiferromagnetic", "kind_of_order_is_decided_in_this_method": true, "net_moment_μB_per_formula_unit": 0.0, "formation_energy_with_spin_orbit_eV_per_atom": -0.103, "band_gap_with_spin_orbit_eV": 0.0, "states_at_fermi_level_with_spin_orbit_per_eV_per_atom": 0.29, "dimensions_of_bonding": 3, "is_polar": false, "nearest_neighbours_Å": {"Co–Co": 2.57, "Ta–Co": 2.58, "Co–In": 2.77}, "neighbours": {"Ta": "6 Co (2 at 2.58 and 4 at 2.59 Å), 4 In at 3.05 Å and 3 Ta (2 at 3.08 and 1 at 3.27 Å)", "Co": "1 Co at 2.57 Å, 6 Ta (2 at 2.58 and 4 at 2.59 Å) and 2 In at 2.77 Å", "In": "4 Co at 2.77 Å, 8 Ta at 3.05 Å and 2 In at 3.08 Å"}, "lowest_mixture_of_other_formulas": [{"formula": "TaCo", "space_group": "Pm-3m", "share_of_atoms": 0.8, "formation_energy_eV_per_atom": -0.207, "structure_is_from": "the Materials Project"}, {"formula": "In", "share_of_atoms": 0.2}], "energy_above_that_mixture_meV_per_atom": 67}, "structure": {"cell": {"a": 7.049, "c": 3.084}, "sites": [["Ta", "4g", 0.1638, 0.6638, 0], ["Co", "4h", 0.3709, 0.8709, 0.5], ["In", "2b", 0, 0, 0.5]], "relaxed_in": "r²SCAN", "before_relaxation": {"source": "a calculated one from the Alexandria database", "space_group": "P4/mbm", "cell": {"a": 7.086, "c": 3.082}, "sites": [["Ta", "4g", 0.1646, 0.6646, 0], ["Co", "4h", 0.3726, 0.8726, 0.5], ["In", "2b", 0, 0, 0.5]]}}, "notes_on_the_results": {"notes": ["The formation energy is relative to bcc Ta, ferromagnetic fcc Co (lower in r²SCAN than its usual form) and tetragonal In.", "Its electrons could fill whole bands, but these overlap the next by at least 1.02 eV."]}, "run_times": {"relaxation_and_ground_state": ["The learned potential PET-OMat, first guess at the structure, which DFT may not use (10 atoms): 7 s on 4 vCPUs (Intel Xeon).", "r²SCAN single point, 8 runs: from 12 s (10 atoms, 216 k-points, light settings) to 36 s (20 atoms, 108 k-points, spin-polarised, light settings) on 4 vCPUs (AMD EPYC), summing to 3.2 min.", "r²SCAN single point, 7 runs (spin-polarised): from 12 s (20 atoms, 108 k-points, light settings) to 23 s (10 atoms, 550 k-points) on 16 vCPUs (AMD EPYC), summing to 1.9 min.", "r²SCAN relaxation, 3 runs (10 atoms, 252 k-points, spin-polarised): from 12 s (5 steps) to 25 s (6 steps) on 16 vCPUs (AMD EPYC), summing to 51 s.", "r²SCAN single point (20 atoms, 108 k-points, spin-polarised, light settings): 7.0 min on 4 vCPUs (AMD EPYC).", "r²SCAN single point with band energies (10 atoms, 550 k-points, bands at 262 k-points, spin-polarised): 25 s on 16 vCPUs (AMD EPYC).", "r²SCAN single point with density of states (10 atoms, 108 k-points, 864-point k-mesh for the density of states, spin-polarised): 18 s on 16 vCPUs (AMD EPYC).", "r²SCAN+SOC single point with density of states (10 atoms, 108 k-points, 864-point k-mesh for the density of states): 31 s on 16 vCPUs (AMD EPYC).", "Together these used 1.8 vCPU-hours."]}}